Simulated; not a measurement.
{"formula": "CaGd2O4", "space_group": "Cmcm", "property": "refractive index and optical absorption", "method": {"name": "r²SCAN by independent particles, moved to HSE06's gap, without excitons, local fields, phonons or spin–orbit coupling", "program": "dft", "known_error": "We have no test on magnets, and in our tests on 54 other crystals with direct gaps over 1.2 eV, it missed the refractive index measured below the gap by 3% on average."}, "notes": ["In a magnet one shift for all transitions is crude, and those within an ion's own shell, which colour many such crystals, are missing. r²SCAN misplaces the f levels of Gd, so the transitions from or to them are unreliable.", "Coordinates of k are in the reciprocal axes of the conventional cell.", "The remaining notes are on the crystal's structure and ground state.", "The gap in r²SCAN is typically 20 to 30% too narrow, by our tests.", "r²SCAN can choose the wrong magnetic order, or give one to a crystal that really has none."], "caution": "The crystal's structure or ground state is in some doubt; see the notes after the results.", "values": {"refractive_index_at_long_wavelengths": 1.97, "electronic_permittivity": 3.87, "refractive_index_at_589_nm": 2.0, "refractive_index_at_589_nm_by_polarisation": {"along a": 2.04, "along b": 2.02, "along c": 1.96}, "birefringence_at_long_wavelengths": 0.072, "birefringence_at_589_nm": 0.08, "abbe_number": 37, "onset_of_direct_absorption_at_1_per_μm_eV": 4.89, "onset_above_band_gap_eV": 0.41, "onset_of_direct_absorption_at_10_per_μm_eV": 5.32, "direct_absorption_at_589_nm_per_μm": 0, "efficiency_of_an_ideal_solar_cell_0.5_μm_thick_by_direct_absorption_percent": 0.0}, "structure": {"cell": {"a": 3.344, "b": 11.167, "c": 11.009}, "sites": [["Ca", "4c", 0, 0.1125, 0.25], ["Gd", "8f", 0, 0.368, 0.0753], ["O", "4a", 0, 0, 0], ["O", "4c", 0, 0.4711, 0.25], ["O", "8f", 0, 0.268, 0.6144]], "relaxed_in": "r²SCAN", "starting_structure": "a calculated one from the Materials Project"}, "ground_state": {"method": "r²SCAN", "program": "dft", "energy_above_hull_meV_per_atom": 92, "magnetic_order": "antiferromagnetic"}, "notes_on_the_results": {"notes": ["Every transition is moved up by 1.09 eV, which makes the least direct gap 4.55 eV, as in HSE06. The band gap in HSE06 is 4.48 eV, and without phonons nothing is absorbed between the two.", "The transition across r²SCAN's least direct gap, at the zone-boundary point k = (0, 1, 0), is forbidden or nearly so: its Kane energy 2|p|²/m is under 0.01 eV. The first transition at that point whose mean Kane energy is 1 eV or more lies 0.44 eV higher.", "Direct absorption that is under 1 per μm, but can still matter in a thick piece, begins at the least direct gap of 4.55 eV.", "Some polarisation reaches 1 per μm at 4.79 eV, and at 5.05 eV all of them do, a spread of 0.26 eV. By axis, it is first reached at 4.92 eV along a, 4.79 eV along b and 5.05 eV along c.", "Up to 12 eV, the mean ε₂, smoothed by 0.1 eV, has peaks of 1.3 at 5.5 eV, 5.3 at 9.2 eV and 4.9 at 11.4 eV.", "The onsets share the error of HSE06's gap. In our tests on crystals other than halides to which it gave 4 to 6 eV, HSE06 missed 14 measured band gaps by 0.4 eV on average, nearly always too narrow, and 28 edges of absorption by as much, either way.", "The remaining notes are on the crystal's structure and ground state.", "Another structure of this formula, one from the Materials Project in space group Pnma, lies 17 meV per atom below the crystal.", "In rougher runs, whose k-points may differ, another magnetic order lies only 1.5 meV per Gd above the one that is given, and has a gap in r²SCAN that is about 0.3 eV narrower."]}, "run_times": {"this_property": ["HSE06 single point with band energies (14 atoms, 24 k-points, bands at 4 k-points, spin-polarised): 35 s on 16 vCPUs (AMD EPYC).", "r²SCAN single point with independent-particle optics (14 atoms, 192 k-points, 172 bands, k·p interpolation between the k-points, spin-polarised): 1.9 min on 16 vCPUs (AMD EPYC).", "r²SCAN single point with independent-particle optics (14 atoms, 192 k-points, 1 k-point for the optics, 81 empty bands, spin-polarised): 63 s on 16 vCPUs (AMD EPYC).", "Together these used 56 vCPU-minutes."]}}